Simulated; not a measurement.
{"formula": "Ba2V2Te2O11", "space_group": "P2_1/m", "property": "effective masses", "method": {"name": "r²SCAN without spin–orbit coupling or phonons, as the bare bands' conductivity masses, averaged over each edge's carriers at 300 K", "program": "The DFT code and BoltzTraP2 26.3.1"}, "notes": ["A carrier's mass is the harmonic mean over directions.", "The distance to the next band is the least at one k-point, among the states within 0.1 eV of the edge.", "A density-of-states mass gives the effective density of states at 300 K, and can lie under the conductivity mass where a band isn't parabolic.", "Values are capped at 50 mₑ. A heavier mass is only rough, and the interpolation's noise can make it far too light.", "Coordinates of k are in the reciprocal axes of the conventional cell.", "The remaining notes are on the crystal's structure and ground state.", "In our tests on thirteen oxides of pentavalent V, the gap in r²SCAN was from 13% narrower than the measured one to 30% wider, and more often wider."], "caution": "Some of these results are doubtful; see the notes after them.", "structure": {"cell": {"a": 7.525, "b": 7.684, "c": 9.629, "beta": 93.81}, "sites": [["Ba", "2e", 0.1313, 0.25, 0.3556], ["Ba", "2e", 0.8662, 0.25, 0.9275], ["V", "2e", 0.3887, 0.25, 0.0754], ["V", "2e", 0.6854, 0.25, 0.5131], ["Te", "4f", 0.289, 0.0359, 0.7382], ["O", "2e", 0.1959, 0.25, 0.6464], ["O", "2e", 0.3385, 0.25, 0.8896], ["O", "2e", 0.4846, 0.25, 0.4346], ["O", "2e", 0.6145, 0.25, 0.1175], ["O", "2e", 0.6787, 0.25, 0.6832], ["O", "4f", 0.082, 0.5195, 0.8195], ["O", "4f", 0.1949, 0.5676, 0.5507], ["O", "4f", 0.2957, 0.0751, 0.1422]], "relaxed_in": "r²SCAN", "starting_structure": "a measured one from the Crystallography Open Database"}, "values": {"electron_mass_mₑ": 14, "electron_masses_by_direction_mₑ": {"along b": 8.2, "along a": 14, "normal to the ab plane": "over 50"}, "electron_density_of_states_mass_mₑ": 8.7, "effective_density_of_conduction_states_at_300_K_per_cm3": 6.5e+20, "conduction_bottom_at": "zone-boundary point k = (0.5, 0, −0.5)", "distance_to_the_next_conduction_band_eV": 0.0, "hole_mass_mₑ": 6.1, "hole_masses_by_direction_mₑ": {"along b": 2.8, "at 11° from a": 9.7, "at 11° from the normal to the ab plane": 32}, "hole_density_of_states_mass_mₑ": 5.9, "effective_density_of_valence_states_at_300_K_per_cm3": 3.6e+20, "valence_top_at": "zone-boundary point k = (0.5, 0, 0)", "distance_to_the_next_valence_band_eV": 0.06}, "ground_state": {"method": "r²SCAN", "program": "dft", "energy_above_hull_meV_per_atom": 2, "magnetic_order": "none"}, "notes_on_the_results": {"notes": ["Electrons, whose edge lies at the zone-boundary point k = (0.5, 0, −0.5): 8.16 mₑ along b, 14.4 along a and 51 normal to the ab plane, with a harmonic mean of 14.2. Their density-of-states mass, with all bands and valleys, is 8.74 mₑ. At the edge's own wavevector, the next band lies 0.14 eV higher. Among the states within 0.1 eV of the edge, that vertical distance falls to zero."], "on_the_method": {"known_error": "We have no test on bands as narrow as its electrons' and holes', whose masses depend strongly on the functional, and whose real carriers often hop as small polarons."}}, "run_times": {"this_property": ["r²SCAN single point with band energies, 5 runs (34 atoms, 3×3×3 k-mesh): from 20 s (bands at 33 k-points) to 88 s (bands at 320 k-points) on 16 vCPUs (AMD EPYC), summing to 4.2 min.", "BoltzTraP2, band interpolation and Boltzmann transport (34 atoms, 12 bands, 263 irreducible k-points): 7 s on 4 vCPUs (AMD EPYC).", "Together these used 68 vCPU-minutes."]}}